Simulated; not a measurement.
{"formula": "AuSc6S4", "space_group": "Cmcm", "property": "relaxed structure and formation energy", "method": {"name": "r²SCAN", "program": "dft", "known_error": "On compounds other than oxides and halides in our tests, it missed measured formation enthalpies by 0.06 eV per atom and volumes by 1.6% on average. Its competing phases and elements may have used any of our builds. Put on one zero, their energies agreed within 0.13 meV per atom in nine of ten, but about one magnetic run in fifty ended in another state."}, "notes": ["A learned potential took the relaxation's first steps, and DFT finished it. No distortion of lower symmetry was looked for, except any that an order of spins or orbitals brings, so the crystal may be unstable against one.", "The values with spin–orbit coupling rest on a further run, with no atom moved. All the others leave it out.", "The hull is built from a list of measured and predicted phases of these elements, in the same method. Most of those were relaxed by a learned potential and then loosely by DFT, which in a few left the potential's cell as it was.", "In our tests the cohesive energies of 22 transition metals missed by 0.4 eV per atom on average, and a compound carries its elements' errors in proportion.", "The states at the Fermi level are averaged over about 0.1 eV.", "A label such as Sc1 counts that element's sites, in the structure's order.", "The formation energy is relative to fcc Au, hcp Sc (ferromagnetic in r²SCAN, unlike the real metal; the moments lower that metal by about 40 meV per Sc atom) and orthorhombic S₈.", "Our list of phases has no other structure of this formula, so none was compared."], "values": {"formation_energy_eV_per_atom": -1.739, "energy_above_hull_meV_per_atom": 0, "cohesive_energy_eV_per_atom": 5.32, "band_gap_eV": 0.0, "states_at_fermi_level_per_eV_per_atom": 0.56, "unenhanced_sommerfeld_coefficient_mJ_per_K2_per_mol_of_atoms": 1.33, "density_g_per_cm3": 4.75, "volume_Å3_per_atom": 18.92, "magnetic_order": "none", "formation_energy_with_spin_orbit_eV_per_atom": -1.748, "band_gap_with_spin_orbit_eV": 0.0, "states_at_fermi_level_with_spin_orbit_per_eV_per_atom": 0.55, "dimensions_of_bonding": 3, "is_polar": false, "nearest_neighbours_Å": {"Sc–S": 2.54, "Au–Sc": 2.8}, "neighbours": {"Au": "8 Sc (2 at 2.80, 4 at 2.82 and 2 at 3.33 Å)", "Sc1": "6 S (2 at 2.56 and 4 at 2.60 Å) and 12 Sc at 3.63 to 3.69 Å [ScS₆ octahedron]", "Sc2": "2 S at 2.54 Å (140° apart), 2 Au at 2.80 Å and 10 Sc (4 at 3.52, 2 at 3.65 and 4 at 3.66 Å)", "Sc3": "5 S (2 at 2.57, 2 at 2.60 and 1 at 2.62 Å), 1 Au at 3.33 Å and 12 Sc at 3.58 to 3.80 Å", "Sc4": "3 S (1 at 2.57 and 2 at 2.59 Å), 2 Au at 2.82 Å and 10 Sc at 3.24 to 3.65 Å", "S1": "6 Sc at 2.54 to 2.59 Å", "S2": "6 Sc (1 at 2.57, 4 at 2.60 and 1 at 2.62 Å)"}, "shortest_distances_of_other_pairs_Å": {"Au–Au": 3.65}, "lowest_mixture_of_other_formulas": [{"formula": "ScS", "space_group": "P6_3/mmc", "share_of_atoms": 0.727, "formation_energy_eV_per_atom": -2.123, "structure_is_by_analogy": true}, {"formula": "Sc2Au", "space_group": "Pnma", "share_of_atoms": 0.273, "formation_energy_eV_per_atom": -0.715, "structure_is_from": "the Materials Project"}], "energy_above_that_mixture_meV_per_atom": 0}, "structure": {"cell": {"a": 3.652, "b": 12.114, "c": 18.816}, "sites": [["Au", "4c", 0, 0.1647, 0.25], ["Sc", "4a", 0, 0, 0], ["Sc", "4c", 0, 0.8396, 0.25], ["Sc", "8f", 0, 0.2732, 0.0872], ["Sc", "8f", 0, 0.4509, 0.6639], ["S", "8f", 0, 0.0885, 0.6233], ["S", "8f", 0, 0.3607, 0.5403]], "relaxed_in": "r²SCAN", "before_relaxation": {"source": "a calculated one from the Alexandria database", "space_group": "Cmcm", "cell": {"a": 3.666, "b": 12.155, "c": 18.825}, "sites": [["Au", "4c", 0, 0.1632, 0.25], ["Sc", "4a", 0, 0, 0], ["Sc", "4c", 0, 0.8377, 0.25], ["Sc", "8f", 0, 0.2739, 0.0861], ["Sc", "8f", 0, 0.453, 0.6624], ["S", "8f", 0, 0.0895, 0.6235], ["S", "8f", 0, 0.361, 0.5403]]}}, "notes_on_the_results": {"notes": ["Through its 2 to 6 S, each Sc shares edges with 0 to 12 Sc, and corners with 6 to 10 Sc (Sc–S–Sc 87 to 179°). That count leaves out Au.", "The relaxed crystal is itself among the listed phases, one from Alexandria.", "No lower state came from starting with parallel or opposed spins."]}, "run_times": {"relaxation_and_ground_state": ["The learned potential PET-MAD, first guess at the structure, which DFT may not use (22 atoms): 11 s on 4 vCPUs (AMD EPYC).", "r²SCAN single point, 2 runs (22 atoms): 30 s (80 k-points, light settings) and 39 s (40 k-points, spin-polarised) on 4 vCPUs (AMD EPYC).", "r²SCAN single point, 14 runs: from 15 s (22 atoms, 80 k-points, spin-polarised, light settings) to 34 s (44 atoms, 40 k-points, spin-polarised, light settings) on 16 vCPUs (AMD EPYC), summing to 4.7 min.", "r²SCAN relaxation (22 atoms, 90 k-points, 5 steps): 24 s on 16 vCPUs (AMD EPYC).", "r²SCAN single point with band energies (22 atoms, 216 k-points, bands at 126 k-points): 28 s on 16 vCPUs (AMD EPYC).", "r²SCAN single point with density of states (22 atoms, 54 k-points, 432-point k-mesh for the density of states): 22 s on 16 vCPUs (AMD EPYC).", "r²SCAN+SOC single point with density of states (22 atoms, 54 k-points, 432-point k-mesh for the density of states): 84 s on 16 vCPUs (AMD EPYC).", "Together these used 2.0 vCPU-hours."]}}